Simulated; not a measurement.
{"formula": "Y2MgIn", "space_group": "Fm-3m", "property": "orbital make-up of the electronic states", "method": {"name": "r²SCAN, with Löwdin's projections of the states", "program": "our DFT code", "known_error": "In our tests on 61 crystals, our DFT code and VASP agreed within 0.05 eV on a centre and 1 point on a share nine times in ten, but another choice of orbitals often changes a share by 10 to 60% of itself, and typically moves a centre by 0.1 eV, or by 0.3 for an early metal's d and 0.7 for a metal's p."}, "notes": ["Our DFT code projects the states on free atoms' orbitals, made orthogonal by Löwdin's method, and our own script averages over energy, so counts and shares are approximate.", "A shell's centre is the mean energy of the middle 80% of its filled states, over all its element's atoms, and its marks are the means around their 10% and 90% points. Its count includes its share of the bonds, so a formally empty shell has one too.", "Energies are from the Fermi level, and states are counted down to −17 eV. A shell may have gaps between its marks, so its centre is a mean and needn't be a level. Weight in a distant band can pull a mark far out, and the centre too.", "Densities of states are of both spins, and are converged to about 5%, except beside narrow peaks and in dips. Those at the Fermi level are averaged over about 0.1 eV, so beside a steep edge they take in its tail.", "The rest of the states lies in shells that aren't named, such as most elements' outer s, or in no orbital, as between the atoms. Most metals' empty p shells aren't projected on, so their neighbours' counts and shares take in part of that weight.", "The d shell of Y is wide enough to take in part of the neighbours' states, so its weight in the filled states and at the Fermi level can be too high.", "These states are calculated without spin–orbit coupling, which would split In 5p."], "structure": {"cell": {"a": 7.52}, "sites": [["Y", "8c", 0.25, 0.25, 0.25], ["Mg", "4a", 0, 0, 0], ["In", "4b", 0.5, 0.5, 0.5]], "relaxed_in": "r²SCAN", "starting_structure": "a calculated one from the Open Quantum Materials Database"}, "values": {"filled_shells": {"Y 4d": {"electrons_per_atom": 2.3, "centre_eV": -1.51, "lower_mark_eV": -4.2, "upper_mark_eV": -0.2}, "In 5s": {"electrons_per_atom": 1.2, "centre_eV": -5.88, "lower_mark_eV": -6.7, "upper_mark_eV": -4.1}, "In 5p": {"electrons_per_atom": 2.8, "centre_eV": -1.96, "lower_mark_eV": -3.8, "upper_mark_eV": -0.8}}, "states_at_the_fermi_level_per_eV_per_atom": 0.65, "mean_states_per_eV_per_atom_in_ranges_from_the_fermi_level": {"−1.5 to 0 eV": 0.65, "−0.3 to 0 eV": 0.79, "0 to 0.3 eV": 0.61, "0 to 1.5 eV": 0.83}, "shares_at_the_fermi_level_percent": {"Y 4d": 85, "In 5p": 2, "the rest": 13}, "states_at_the_fermi_level_per_eV_per_atom_of_its_element": {"Y 4d": 1.09, "In 5s": 0.009, "In 5p": 0.052}}, "ground_state": {"method": "r²SCAN", "program": "our DFT code", "energy_above_hull_meV_per_atom": 0, "magnetic_order": "none"}, "notes_on_the_results": {"notes": ["Within 1.5 eV of the Fermi level the density of states, per eV and atom and averaged over about 0.1 eV, is highest (1.37) at +1.10 eV. Within 1.5 eV of the Fermi level it is lowest (0.37) at −0.45 eV."]}, "run_times": {"this_property": ["Our DFT code, r²SCAN single point with density of states (4 atoms, 8×8×8 k-mesh, 15×15×15 k-mesh for the density of states): 11 s on 4 vCPUs (AMD EPYC)."]}}